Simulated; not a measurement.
{"formula": "PtB2S4O16", "space_group": "P-1", "property": "large polarons", "method": {"name": "r²SCAN+rVV10, by Fröhlich's model and Feynman's solution of it, from the band masses, the Born charges and the vibrations at Γ, with the response to a field in r²SCAN", "program": "dft", "known_error": "In our tests on six simple semiconductors and halides, the electrons' coupling lay within 20% of the value that follows from measurements in five (listed by Devreese, arXiv:cond-mat/0004497) and was half of it in CuCl (whose measured phonon we took from memory), and holes, edges of d or f bands and compounds of Pb, Bi or Po weren't tested."}, "notes": ["Spin–orbit coupling is left out. Where an edge is made of the levels of Pt, other than s levels, it can change that carrier's mass severalfold, and the other values change with the mass.", "Masses are in electron masses, at the polar phonons' energy from each band edge, and α is the Fröhlich coupling. The model leaves out short-range forces, which can trap a carrier whatever its α.", "Here k is in the reciprocal vectors of the cell that is given.", "The remaining notes are on the crystal's structure and ground state.", "In our tests on compounds of Rh, Ir, Pd, Pt or Au with oxygen or a halogen, the gap in r²SCAN+rVV10 was typically 30 to 50% narrower than HSE06's, which may itself be too wide.", "With spin–orbit coupling a gap in r²SCAN+rVV10 is usually too narrow, so it needn't be nearer the real one than the gap without."], "caution": "Some of these results are doubtful; see the notes after them.", "structure": {"cell": {"a": 5.354, "b": 7.218, "c": 7.866, "alpha": 73.12, "beta": 82.62, "gamma": 98.62}, "sites": [["Pt", "1a", 0, 0, 0], ["B", "2i", 0.0966, 0.2844, 0.4789], ["S", "2i", 0.0713, 0.4258, 0.7651], ["S", "2i", 0.2674, 1.031, 0.3193], ["O", "2i", 0.064, 0.0878, 0.2146], ["O", "2i", 0.1113, 0.4421, 0.3099], ["O", "2i", 0.1184, 0.749, 0.1127], ["O", "2i", 0.1704, 0.8197, 0.4523], ["O", "2i", 0.2068, 0.3709, 0.6076], ["O", "2i", 0.2757, 0.1589, 0.4433], ["O", "2i", 0.2608, 0.515, 0.8416], ["O", "2i", 0.5144, 1.0416, 0.2263]], "relaxed_in": "r²SCAN+rVV10", "starting_structure": "a guess, made by putting other elements into another crystal's structure, and relaxing or resizing it with learned potentials"}, "values": {"electron_frohlich_coupling": 9.83, "electron_polaron_binding_meV": null, "electron_polaron_mass_m_e": null, "hole_frohlich_coupling": 10.3, "hole_polaron_binding_meV": null, "hole_polaron_mass_m_e": null, "mean_longitudinal_polar_phonon_meV": 108}, "ground_state": {"method": "r²SCAN+rVV10", "program": "dft", "energy_above_hull_meV_per_atom": 6, "magnetic_order": "none"}, "notes_on_the_results": {"notes": ["ε∞ is 2.65 and ε₀ is 4.35, and 1/ε∞ − 1/ε₀, as a mean over directions, is 0.142. The longitudinal polar modes that screen most lie between 67 and 171 meV.", "Electrons, at the zone-boundary point k = (0.5, 0, 0.5): the conductivity mass is 28, and α uses ⟨√m⟩² = 38. Summed over the polar modes, α is 9.83, and with a mean phonon of 108 meV the length √(ħ/2mω) is 1.0 Å. The polaron is bound by 1420 meV, and its mass is 7800. With the band's anisotropy, the coupling is taken to add to the polaron's mass as α = 11.96 would in a round band. By direction and band, the masses run from about 18 to 290 or more, so one mass stands for them only roughly. The polaron's binding and mass count as no value, since so strongly coupled a carrier may well trap itself and hop, which a large polaron's model doesn't describe.", "Holes, at the zone-boundary point k = (0.5, 0, 0): the conductivity mass is 17, and α uses ⟨√m⟩² = 36. Summed over the polar modes, α is 10.35, and with a mean phonon of 108 meV the length √(ħ/2mω) is 1.0 Å. The polaron is bound by 1540 meV, and its mass is 9800. With the band's anisotropy, the coupling is taken to add to the polaron's mass as α = 13.93 would in a round band. By direction and band, the masses run from about 9.4 to 240 or more, so one mass stands for them only roughly. The polaron's binding and mass count as no value, since so strongly coupled a carrier may well trap itself and hop, which a large polaron's model doesn't describe.", "The remaining notes are on the crystal's structure and ground state.", "The crystal's relaxation moved far from the starting structure."]}, "run_times": {"this_property": ["r²SCAN+rVV10 finite-difference Γ-point phonons with their ground state (23 atoms, 60 k-points): 6.3 min on 16 vCPUs (AMD EPYC).", "r²SCAN DFPT permittivity and Born charges with their ground state (23 atoms, 60 k-points, further k-points of its own for the field's response): 27 s on 16 vCPUs (AMD EPYC).", "r²SCAN+rVV10 single point with band energies, 2 runs (23 atoms, 45 k-points, bands at 189 k-points): 11 to 17 s each on 16 vCPUs (AMD EPYC).", "Together these used 1.9 vCPU-hours."]}}